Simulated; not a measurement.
{"formula": "Y4As3P", "space_group": "Cmmm", "property": "plasma frequency and Fermi velocity", "method": {"name": "r²SCAN", "program": "The DFT code and BoltzTraP2 26.3.1", "known_error": "In our tests on 28 metals, its plasma frequencies missed the measured ones by 13% in the median and were mostly too high, most of all in the magnets Fe and FeSn, at 1.7 and 2.6 times the measured."}, "caution": "Some of these results are doubtful; see the notes after them.", "structure": {"cell": {"a": 8.189, "b": 11.579, "c": 4.093}, "sites": [["Y", "4g", 0.2461, 0, 0], ["Y", "4j", 0, 0.248, 0.5], ["As", "2c", 0.5, 0, 0.5], ["As", "4e", 0.25, 0.25, 0], ["P", "2d", 0, 0, 0.5]], "relaxed_in": "r²SCAN", "starting_structure": "a calculated one from the Alexandria database"}, "values": {"plasma_frequency_eV": null, "rms_fermi_velocity_1e5_m_per_s": null, "resistivity_times_mean_free_path_1e-16_ohm_m2": null}, "ground_state": {"method": "r²SCAN", "program": "dft", "energy_above_hull_meV_per_atom": 4, "magnetic_order": "none"}, "notes_on_the_results": {"notes": ["The sums over the Fermi surface are at 300 K, without spin–orbit coupling. The plasma frequency is Drude's, unscreened. All electrons are taken to have one mean free path λ, which isn't calculated. Correlations that make electrons heavier are left out. The figures below failed a check, so they are only a guide, and aren't given as values.", "The plasma frequency is 1.69 eV along b, 1.51 along c and 1.50 along a, with a root mean square of 1.57. The root-mean-square velocity is 5.50 × 10⁵ m/s. On their own k-mesh, these sums have 0.076 states per eV and atom at the Fermi level.", "The resistivity times λ is 100 × 10⁻¹⁶ Ω m² along b, 123 along c and 123 along a, with a harmonic mean of 114.", "These figures fail our check of the slopes at some points, where the interpolated ones are about 7% too shallow."]}, "run_times": {"this_property": ["r²SCAN single point with band energies (8 atoms, 240 k-points, bands at 74 k-points): 19 s on 4 vCPUs (AMD EPYC).", "r²SCAN single point with band energies, 14 runs (8 atoms, 240 k-points): from 10 s (bands at 185 k-points) to 45 s (bands at 2,316 k-points) on 16 vCPUs (AMD EPYC), summing to 5.6 min.", "BoltzTraP2, band interpolation and Boltzmann transport, 4 runs (8 atoms, 5 bands): from 3 s (74 irreducible k-points) to 9 s (1,233 irreducible k-points) on 4 vCPUs (AMD EPYC), summing to 19 s.", "BoltzTraP2, band interpolation and Boltzmann transport, 2 runs (8 atoms, 5 bands): 33 s (3,372 irreducible k-points) and 4.8 min (9,265 irreducible k-points) on 32 vCPUs.", "Together these used 4.4 vCPU-hours."]}}